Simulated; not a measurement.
{"formula": "YIrGe", "space_group": "P-62m", "property": "Mössbauer parameters", "of": {"nucleus": "193Ir"}, "method": {"name": "r²SCAN", "program": "dft", "known_error": "These runs use's own PAW data, which differ from the ground state's."}, "notes": ["Spin–orbit coupling is left out, which can move the gradients at and beside Ir. In our tests it moved some heavy elements' by next to nothing, and Bi's in Bi₂Se₃ by over half."], "caution": "The crystal's structure or ground state is in some doubt; see the notes after the results.", "structure": {"cell": {"a": 6.885, "c": 4.028}, "sites": [["Y", "3f", 0.4173, 0, 0], ["Ir", "3g", 0.7625, 0, 0.5], ["Ge", "1a", 0, 0, 0], ["Ge", "2d", "1/3", "2/3", 0.5]], "relaxed_in": "r²SCAN", "starting_structure": "a calculated one from the Open Quantum Materials Database"}, "values": {"sites": {"Ir": {"isomer_shift_mm_per_s": -0.33, "quadrupole_splitting_mm_per_s": 1.81, "Vzz_1e21_V_per_m2": 11.7, "asymmetry": 0.11, "Vzz_axis": "along c"}}}, "ground_state": {"method": "r²SCAN", "program": "dft", "energy_above_hull_meV_per_atom": 32, "magnetic_order": "none"}, "notes_on_the_results": {"notes": ["The parameters are for atoms at rest. Velocities are for the γ ray of 73 keV. The splitting has the sign of eQVzz, for the ground level's tabulated quadrupole moment Q of +751 mb (Stone, IAEA, INDC(NDS)-0833, 2021).", "By Löwdin's projections in the DFT code, Ir's d orbitals hold 8.04 electrons, and dxy + dx²−y² − (dxz + dyz)/2 − dz² is −0.15, with z along the axis of Vzz. These counts move charge from anions to cations, so they compare only between sites with like neighbours, and to about 0.03 electron. A positive imbalance makes Vzz more positive, but uneven p orbitals, which aren't counted, often outweigh it.", "The isomer shift is against Ir metal, from the density at the nucleus by a straight line that is fitted to the measured shifts of 7 sites. So few sites make the known error itself unsure, and five of them are complex ions, which we calculated in salts of our own choice.", "The remaining notes are on the crystal's structure and ground state.", "The crystal lies 32 meV per atom above another structure of this formula, one from the Materials Project in space group Pnma."]}, "run_times": {"this_property": ["r²SCAN single point with electric field gradients (9 atoms, 2,880 k-points): 2.9 min on 4 vCPUs (Intel Xeon).", "r²SCAN single point with electric field gradients on a coarser k-mesh as a check (9 atoms, 1,600 k-points): 51 s on 4 vCPUs (Intel Xeon).", "r²SCAN single point (9 atoms, 588 k-points): 40 s on 4 vCPUs (Intel Xeon).", "Together these used 18 vCPU-minutes."]}}